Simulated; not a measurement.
{"formula": "Zr3Al3C5", "space_group": "P6_3/mmc", "property": "surface energy and work function", "of": {"face": "(1 0 -1 1)", "terminations": ["Zr, with Zr at 0.21 Å and C at 0.44 Å beneath it as cut", "Zr, with C at 0.23 Å beneath it as cut"]}, "method": {"name": "r²SCAN on a slab", "program": "dft", "known_error": "In our r²SCAN tests, work functions were 0.2 eV too low on average and up to 0.7 (37 faces of 16 crystals), and five elements' mean surface energies within 21% of measurement; compounds' are untested."}, "notes": ["The surface stress is rough: in our test on one face of a metal, it went from 0.8 to 1.9 N/m with the mesh and the thickness.", "The cut breaks 18.3 Zr–C (2.30 to 2.49 Å), 18.3 Zr–Zr (3.27 to 3.35 Å), 6.4 Al–C (1.93 to 2.05 Å) and 6.4 Zr–Al (2.98 Å) bonds per nm², for the two new faces together.", "The slab's two sides differ, so its energy and stress are their means, and any pair of numbers is in the order of the terminations.", "The slab is bare and stoichiometric. A learned potential (PET-OMat) chose its cut and starting positions, from which r²SCAN relaxed it, with its middle held. A reconstruction may have been missed, and no other thickness was tried."], "structure": {"cell": {"a": 3.348, "c": 27.636}, "sites": [["Zr", "2a", 0, 0, 0], ["Zr", "4f", "1/3", "2/3", 0.5955], ["Al", "2b", 0, 0, 0.25], ["Al", "4f", "1/3", "2/3", 0.1774], ["C", "2c", "1/3", "2/3", 0.25], ["C", "4e", 0, 0, 0.1525], ["C", "4f", "1/3", "2/3", 0.0502]], "relaxed_in": "r²SCAN", "starting_structure": "a calculated one from the Materials Project", "slab": {"atoms": 88, "thickness_A": 11.5, "surface_cell": {"a": 3.35, "b": 27.84, "gamma": 86.6}}}, "values": {"mean_surface_energy_J_per_m2": 3.19, "work_function_eV": [3.9, 4.09], "mean_tensile_surface_stress_averaged_over_directions_N_per_m": -1.4, "outer_atoms_move_out_from_slab_middle_A": [{"Zr": -0.2}, {"Zr": -0.21}]}, "ground_state": {"method": "r²SCAN", "program": "dft", "energy_above_hull_meV_per_atom": 0, "magnetic_order": "none"}, "notes_on_the_results": {"notes": ["Relaxing forms new Al–C bonds of 1.94 Å in place of severed ones.", "Another cut of this face gives 3.18 J/m², as the mean of its two sides."]}, "run_times": {"this_property": ["The learned potential PET-OMat, first guess at the structure, which DFT may not use (22 atoms): 11 s on 4 vCPUs (AMD EPYC).", "The learned potential PET-OMat, screening and relaxations of candidate slabs, 4 runs: from 62 s (at most 112 atoms, 1 face) to 2.6 min (at most 200 atoms, 6 faces) on 16 vCPUs, summing to 6.9 min.", "r²SCAN relaxation in a fixed cell, 4 runs (cell with vacuum): from 43 s (22 atoms, 121 k-points, 7 steps) to 28 min (88 atoms, 22 k-points, 8 steps) on 16 vCPUs (AMD EPYC), summing to 55 min.", "r²SCAN single point, 7 runs: from 7 s (22 atoms, 867 k-points) to 6.3 min (88 atoms, 34 k-points, cell with vacuum) on 16 vCPUs, summing to 17 min.", "Together these used 21 vCPU-hours.", "These runs were for 4 cuts of its faces together."]}}